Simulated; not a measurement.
{"material": "amorphous Al₀.₇Sr₀.₃O₁.₃₅ on 4H-SiC", "family": "amorphous insulators on GaN and silicon carbide", "design": {"channel": "4H-SiC", "host": "Al", "guest": "Sr", "share": 0.3, "nitrogen": 0}, "what": "one cell of amorphous Al₀.₇Sr₀.₃O₁.₃₅", "formula": "Al34Sr15O66", "method": "Quenched from the melt with the learned potential PET-MAD, which also gave the vibrations, and relaxed with its cell in r²SCAN (our DFT code). The gap with vibrations is from one snapshot, so its difference from the gap at rest is noisy. A gap is at Γ. It passes over one filled level for every 20 anions, and up to as many empty ones that are spread over fewer than ten atoms. Our DFT code is version 0.2.0, and VASP is version 6.6.1, in our patched build r10. PET-MAD gives forces in two ways, as the gradient of its energy and by a quicker direct prediction, which needn't agree with it. This cell was quenched with the gradient, and the glasses in the method's own check against measurements with the direct forces. The optical permittivity is from r²SCAN in VASP.", "check_against_measurements": {"summary": "Barriers for holes were compared with 18 photoemission values from three groups, mostly of simple oxides on GaN. A change of insulator within one group's values was 0.63 eV off, against 1.03 eV for predicting no change, but among the metal oxides alone it was hardly better than predicting no change. Barriers for electrons failed the same check (1.6 eV off, no better than no change), and oxynitrides, the interface's own dipole and the other properties are unchecked.", "properties": {"barrier for holes": {"bar": "missed, with an error in a change of 0.63 eV, where 0.5 was allowed and predicting no change gives 1.03", "least_change_taken_as_resolved": "0.65 eV"}}, "failed": {"barrier for electrons": "an error in a change of 1.63 eV, against a bar of 0.50 and 1.60 for predicting no change"}}, "known_limit": "Against 12 measured cases on GaN and SiC, ten of this method's conduction edges were within about 0.8 eV, as often high as low. MgO's was about 3 eV too low, and that of an oxide of Al and Ti 1.5 eV too high. So a change in the barrier for electrons between insulators was no better than predicting none.", "caveats": ["By our own rule, a cell is partly crystallised if its cations' strongest Bragg peak is over half a perfect crystal's. Glassy ones have 0.15 to 0.4 of it, and some lie between.", "The hybrid's gaps of these glasses can miss those of real films by about 2 eV either way. Silica's is 9.9 eV against a measured 8.9 (Afanas'ev and Stesmans, 2000), and MgO's barriers on GaN are 2.3 eV for holes and 0.1 for electrons, against a measured 1.2 and 2.8 (Supardan and colleagues, 2019)."], "quench_ps": 13.8, "partly_crystallised": false, "density_g_cm3": 3.322, "optical_permittivity_zz": 2.69, "gap_ev": {"r2scan": 3.989, "hse06": 5.026, "dielectric_dependent_pbe0": 6.913, "dielectric_dependent_pbe0_with_vibrations": 6.462}, "cations": {"Al": {"anions_around": 4.059, "median_bond_angstrom": 1.761}, "Sr": {"anions_around": 6.667, "median_bond_angstrom": 2.619}}, "largest_force_left_ev_angstrom": 0.041, "structure_from_learned_potential": {"lattice_angstrom": [[11.811, 0.0, 0.0], [0.0, 11.811, 0.0], [0.0, 0.0, 11.811]], "sites_fractional": [["O", 0.1898, 0.8443, 0.1056], ["O", 0.0701, 0.2285, 0.7271], ["Sr", 0.0796, 0.6117, 0.8125], ["O", 0.304, 0.279, 0.6912], ["Al", 0.3, 0.927, 0.0544], ["Al", 0.8511, 0.9282, 0.3994], ["Al", 0.6163, 0.1465, 0.9229], ["Al", 0.4644, 0.6576, 0.6502], ["O", 0.1554, 0.1838, 0.1316], ["Sr", 0.8557, 0.3582, 0.3814], ["O", 0.5501, 0.8692, 0.3424], ["Al", 0.6679, 0.7758, 0.3339], ["Sr", 0.7205, 0.9576, 0.7617], ["O", 0.7781, 0.8631, 0.277], ["Al", 0.0448, 0.0793, 0.3932], ["Sr", 0.8931, 0.7205, 0.62], ["Al", 0.2263, 0.6263, 0.538], ["O", 0.1583, 0.627, 0.1868], ["O", 0.9206, 0.5073, 0.7083], ["Al", 0.9598, 0.9872, 0.6183], ["O", 0.7835, 0.0608, 0.3937], ["Al", 0.598, 0.222, 0.1985], ["O", 0.4982, 0.7512, 0.5421], ["Al", 0.0249, 0.2465, 0.5922], ["O", 0.5369, 0.2324, 0.8271], ["O", 0.3654, 0.9374, 0.425], ["Al", 0.7656, 0.9306, 0.1375], ["Sr", 0.2286, 0.4332, 0.0265], ["O", 0.7711, 0.6364, 0.0479], ["O", 0.7067, 0.3638, 0.7032], ["O", 0.369, 0.5094, 0.2062], ["O", 0.192, 0.0764, 0.3999], ["O", 0.3536, 0.7133, 0.3335], ["Al", 0.4728, 0.4367, 0.1207], ["O", 0.9053, 0.5409, 0.4729], ["O", 0.5501, 0.0127, 0.8992], ["O", 0.005, 0.1161, 0.949], ["O", 0.8179, 0.0661, 0.1485], ["O", 0.4005, 0.8456, 0.9697], ["Al", 0.4281, 0.8056, 0.4251], ["Al", 0.7881, 0.7541, 0.9521], ["Al", 0.6269, 0.4469, 0.6082], ["Sr", 0.0126, 0.8985, 0.9066], ["Sr", 0.8252, 0.2598, 0.0445], ["O", 0.6746, 0.4805, 0.4724], ["O", 0.2578, 0.6485, 0.9654], ["O", 0.7967, 0.5367, 0.2716], ["O", 0.5729, 0.5577, 0.6851], ["Al", 0.2965, 0.038, 0.5059], ["O", 0.1868, 0.4437, 0.8221], ["Al", 0.9963, 0.4838, 0.5768], ["Al", 0.8226, 0.1332, 0.275], ["Sr", 0.3602, 0.0942, 0.8063], ["O", 0.544, 0.1009, 0.2699], ["O", 0.3532, 0.5717, 0.5964], ["O", 0.7352, 0.2531, 0.2574], ["O", 0.2172, 0.5486, 0.4035], ["O", 0.4228, 0.4438, 0.9816], ["Al", 0.161, 0.7077, 0.061], ["Al", 0.7737, 0.5806, 0.4145], ["O", 0.8866, 0.3014, 0.8455], ["Sr", 0.5849, 0.0509, 0.4697], ["O", 0.8386, 0.8688, 0.0286], ["Al", 0.3839, 0.2796, 0.5659], ["O", 0.6092, 0.9177, 0.1154], ["O", 0.8484, 0.9118, 0.5491], ["O", 0.6404, 0.7847, 0.919], ["O", 0.748, 0.7211, 0.4476], ["Al", 0.9086, 0.1528, 0.8399], ["O", 0.9758, 0.3661, 0.1476], ["O", 0.2247, 0.239, 0.9111], ["O", 0.1647, 0.335, 0.2953], ["Al", 0.6956, 0.5835, 0.1687], ["Al", 0.855, 0.3751, 0.7249], ["O", 0.8552, 0.7631, 0.8191], ["O", 0.3744, 0.9739, 0.173], ["Al", 0.6108, 0.2419, 0.7006], ["O", 0.2337, 0.0208, 0.963], ["O", 0.0474, 0.8745, 0.6555], ["O", 0.6202, 0.2061, 0.0554], ["O", 0.5217, 0.3336, 0.6054], ["Al", 0.2003, 0.3998, 0.4198], ["Al", 0.1467, 0.14, 0.9897], ["Sr", 0.9577, 0.5723, 0.149], ["Al", 0.1951, 0.8579, 0.6545], ["Al", 0.5124, 0.9635, 0.2241], ["Al", 0.2753, 0.6023, 0.2718], ["O", 0.609, 0.4887, 0.1021], ["O", 0.3993, 0.1441, 0.5131], ["O", 0.7605, 0.124, 0.8865], ["Sr", 0.5887, 0.5813, 0.9116], ["Al", 0.183, 0.3017, 0.7834], ["O", 0.4319, 0.6793, 0.795], ["O", 0.6129, 0.6604, 0.2639], ["Al", 0.3282, 0.7438, 0.8757], ["O", 0.4878, 0.3207, 0.2158], ["O", 0.3376, 0.3568, 0.4505], ["O", 0.9715, 0.183, 0.3051], ["O", 0.9109, 0.0389, 0.7455], ["O", 0.2197, 0.7981, 0.79], ["Al", 0.065, 0.269, 0.2107], ["Sr", 0.3299, 0.1888, 0.2738], ["O", 0.6428, 0.1118, 0.6478], ["O", 0.2607, 0.9918, 0.641], ["O", 0.2313, 0.7742, 0.5345], ["Sr", 0.3904, 0.4461, 0.78], ["O", 0.0061, 0.1092, 0.5347], ["O", 0.0919, 0.3674, 0.5206], ["Al", 0.5495, 0.8862, 0.976], ["Sr", 0.4779, 0.5132, 0.3876], ["Sr", 0.1957, 0.867, 0.3157], ["O", 0.8993, 0.3248, 0.5885], ["O", 0.0303, 0.6904, 0.9976], ["O", 0.0969, 0.5922, 0.6025], ["O", 0.9954, 0.9438, 0.3618]]}, "structure_after_r2scan": {"lattice_angstrom": [[11.61, -0.103, 0.07], [-0.103, 12.079, 0.168], [0.07, 0.168, 11.721]], "sites_fractional": [["O", 0.1811, 0.8403, 0.0934], ["O", 0.0635, 0.2205, 0.7305], ["Sr", 0.0813, 0.6074, 0.813], ["O", 0.2985, 0.2731, 0.6869], ["Al", 0.2988, 0.9235, 0.0504], ["Al", 0.8477, 0.934, 0.4023], ["Al", 0.6213, 0.1443, 0.918], ["Al", 0.4641, 0.6488, 0.6507], ["O", 0.1607, 0.186, 0.137], ["Sr", 0.8343, 0.3539, 0.3936], ["O", 0.5443, 0.8686, 0.3487], ["Al", 0.6616, 0.7765, 0.347], ["Sr", 0.7269, 0.9618, 0.7611], ["O", 0.7731, 0.8668, 0.2856], ["Al", 0.0434, 0.0856, 0.3906], ["Sr", 0.8944, 0.7265, 0.6198], ["Al", 0.2331, 0.625, 0.541], ["O", 0.1537, 0.6223, 0.1847], ["O", 0.9217, 0.5001, 0.7032], ["Al", 0.9663, 0.9861, 0.6158], ["O", 0.7805, 0.0635, 0.3967], ["Al", 0.5956, 0.2188, 0.1907], ["O", 0.5001, 0.7249, 0.5254], ["Al", 0.0216, 0.2462, 0.5922], ["O", 0.5342, 0.2278, 0.8255], ["O", 0.3633, 0.9395, 0.4281], ["Al", 0.7646, 0.9304, 0.1423], ["Sr", 0.2171, 0.4304, 0.0251], ["O", 0.7695, 0.6426, 0.0506], ["O", 0.7045, 0.3613, 0.7087], ["O", 0.3684, 0.5121, 0.215], ["O", 0.1925, 0.0793, 0.3968], ["O", 0.3402, 0.7228, 0.3281], ["Al", 0.4676, 0.4398, 0.1257], ["O", 0.9101, 0.536, 0.4667], ["O", 0.5526, 0.0133, 0.899], ["O", 0.0092, 0.118, 0.9525], ["O", 0.8179, 0.0638, 0.1517], ["O", 0.3998, 0.8466, 0.9663], ["Al", 0.408, 0.802, 0.4364], ["Al", 0.7912, 0.7594, 0.9551], ["Al", 0.6258, 0.4458, 0.6152], ["Sr", 0.02, 0.9, 0.9142], ["Sr", 0.8372, 0.2475, 0.0379], ["O", 0.6754, 0.4829, 0.4787], ["O", 0.2592, 0.6487, 0.9627], ["O", 0.7928, 0.5345, 0.2727], ["O", 0.5692, 0.5499, 0.6947], ["Al", 0.2957, 0.0409, 0.5035], ["O", 0.1833, 0.4376, 0.8177], ["Al", 0.0027, 0.4935, 0.574], ["Al", 0.8195, 0.1344, 0.2744], ["Sr", 0.3623, 0.0935, 0.8048], ["O", 0.5371, 0.0984, 0.2642], ["O", 0.3511, 0.5604, 0.6056], ["O", 0.7325, 0.2505, 0.2536], ["O", 0.2193, 0.5497, 0.4084], ["O", 0.4171, 0.4446, 0.986], ["Al", 0.1584, 0.703, 0.0577], ["Al", 0.7772, 0.5817, 0.4147], ["O", 0.8954, 0.3, 0.8456], ["Sr", 0.5796, 0.0493, 0.4681], ["O", 0.8407, 0.8702, 0.0341], ["Al", 0.3833, 0.2792, 0.5622], ["O", 0.6064, 0.9178, 0.1179], ["O", 0.8453, 0.9164, 0.5539], ["O", 0.6426, 0.7917, 0.9202], ["O", 0.7536, 0.7175, 0.4523], ["Al", 0.9272, 0.1548, 0.8299], ["O", 0.9932, 0.3657, 0.1255], ["O", 0.2282, 0.2397, 0.9104], ["O", 0.1595, 0.3385, 0.3007], ["Al", 0.692, 0.5905, 0.1734], ["Al", 0.8553, 0.3697, 0.7243], ["O", 0.8601, 0.7685, 0.8201], ["O", 0.3671, 0.9614, 0.1748], ["Al", 0.6114, 0.2389, 0.6981], ["O", 0.2352, 0.0241, 0.9656], ["O", 0.0571, 0.8731, 0.6275], ["O", 0.6271, 0.2033, 0.0489], ["O", 0.5216, 0.3317, 0.6054], ["Al", 0.2009, 0.4032, 0.4218], ["Al", 0.1518, 0.1416, 0.9954], ["Sr", 0.9535, 0.5607, 0.1427], ["Al", 0.204, 0.8565, 0.6513], ["Al", 0.507, 0.9599, 0.2283], ["Al", 0.2718, 0.6058, 0.2716], ["O", 0.6013, 0.5018, 0.1072], ["O", 0.3974, 0.149, 0.5057], ["O", 0.7667, 0.126, 0.8735], ["Sr", 0.5823, 0.5937, 0.9166], ["Al", 0.1787, 0.2985, 0.7825], ["O", 0.4362, 0.6942, 0.7884], ["O", 0.6134, 0.6633, 0.2735], ["Al", 0.3287, 0.7474, 0.8722], ["O", 0.4872, 0.3167, 0.2068], ["O", 0.3394, 0.3596, 0.4478], ["O", 0.9684, 0.1883, 0.3029], ["O", 0.9281, 0.031, 0.7496], ["O", 0.2146, 0.8007, 0.7913], ["Al", 0.0671, 0.2724, 0.2097], ["Sr", 0.3309, 0.1992, 0.2796], ["O", 0.6375, 0.1122, 0.6449], ["O", 0.2678, 0.9902, 0.6416], ["O", 0.2644, 0.7694, 0.5428], ["Sr", 0.3984, 0.4233, 0.7875], ["O", 0.009, 0.1124, 0.5339], ["O", 0.0919, 0.3735, 0.5303], ["Al", 0.5509, 0.8887, 0.9774], ["Sr", 0.4782, 0.5301, 0.3959], ["Sr", 0.1944, 0.8812, 0.3017], ["O", 0.8885, 0.308, 0.5914], ["O", 0.0269, 0.6836, 0.9936], ["O", 0.096, 0.6062, 0.6006], ["O", 0.9932, 0.9533, 0.36]]}, "run_times": ["r²SCAN and HSE06 on the channel's crystal in our DFT code (8 atoms): 8 s on 16 vCPUs (Intel Xeon).", "melt and quench of the insulator on the channel with PET-MAD, 10 runs (288 atoms): 1,109 to 3,029 s each on 16 vCPUs (AMD EPYC, Intel Xeon).", "r²SCAN relaxation of the stack in our DFT code, 10 runs (384 atoms): 246 to 637 s each on 16 vCPUs (Intel Xeon).", "melt, quench and vibrations of the glass with PET-MAD, on its energy's gradient, 6 runs (115 atoms): 2,041 to 3,637 s each on 4 vCPUs (Intel Xeon).", "r²SCAN relaxation of the glass in our DFT code, 6 runs (115 atoms): 124 to 394 s each on 16 vCPUs (AMD EPYC, Intel Xeon).", "levels of the glass in our DFT code, once with HSE06 and twice with dielectric-dependent PBE0, 6 runs (115 atoms): 191 to 567 s each on 16 vCPUs (AMD EPYC, Intel Xeon)."]}